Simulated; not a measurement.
{"material": "amorphous La₂O₃", "defect": "Hf in place of La", "method": "These results are calculated by density functional theory, in the hybrid HSE06 unless a key names another functional. The film is modelled by 6 periodic cells, with no surface, which were chosen from 9 for a low energy and a wide gap. First the learned potential PET-MAD-S 1.6 quenched them from the melt at about 400 K/ps, with springs to keep hot anions from pairing. r²SCAN then aged each by keeping whichever of over 100 local disturbances lowered it, and r²SCAN+rVV10 relaxed it to zero stress. Plain r²SCAN then relaxed its atoms once more. Each site is a random La atom of a cell. The film only relaxes about the defect, and isn't melted or annealed with it, so an impurity that was there during growth may be bonded otherwise. Our plane-wave PAW DFT code relaxed each charge at fixed volume and spin, first in r²SCAN (500 eV) from distorted starts and from the neighbouring charges' structures, and then in HSE06 (450 eV) from the best of those, at Γ. Spin–orbit coupling and zero-point motion are left out. Charged cells have Kumagai and Oba's correction, and vertical levels that of Gake et al., both in our own code, with the film's dielectric constants from perturbation theory in r²SCAN, at Γ in one to three of its cells.", "known_error": "In our tests, mostly on vacancies, H and main-group guests in oxides and nitrides, a site's thermodynamic level in HSE06 moved by 0.05 eV in VASP at the same structures (root mean square), by 0.2 in a cell four times as large, and by 0.2 with 60% more starts, which moved a mean of six sites by 0.1. Most hardly moved, and a few by 1 eV or more. Those starts moved HSE06's vertical levels by 0.4 eV, and formation energies in both HSE06 and r²SCAN by 0.2, apart from two sites in Si₃N₄. Where we compared them, HSE06's gaps of such cells lay from about 1.5 eV under measured ones (SiO₂ and AlN) to about 1 over (Nb₂O₅), so whether a level near an edge is in a real film's gap isn't settled.", "check_against_measurements": "In HSE06, eleven vertical levels in amorphous oxides were 0.9 eV from measured absorption, photoemission and detrapping energies (root mean square), which misses our bar of 0.6, though an absorption also has the attraction that these leave out. The error in a change was 1.2 eV, against 2.1 for predicting none. HSE06's thermodynamic levels in two silicate glasses failed against redox potentials in melts: under 80% of pairs were in order, and changes were worse than predicting none. A melt compensates each charge and these cells don't, and the errors follow the defect's charge, by about 1 eV for each unit.", "definitions": "A level is the Fermi level at which two relaxed charges are equal in energy, whatever barrier lies between them. A vertical level keeps the atoms of its first charge, and has no attraction between electron and hole. Each method's edges are its own highest filled and lowest empty levels of the same cell with nothing added. They can be tail states, and they and the film's own traps can lie on the miscoordinated atoms that a fast quench leaves. U is the level at which a charge gains an electron less that at which it loses one. It is given only at sites where every carrier is on or beside the defect, and the spin on the Hf changes in both steps with no bond between anions made or broken, so its mean needn't be the difference of the mean levels. A carrier counts as spread if under about half of it lies in a sphere of 15 atoms' volume. So small a cell can't hold a shallow, hydrogen-like state. A state with no unpaired electron is spin-restricted. Each method has its own state of each charge, which is the lowest that it found, except that one with a spread carrier has to be 0.7 eV lower to count, and one with a carrier trapped elsewhere 0.5 eV. Charges that weren't tried can be lower, as the film itself can trap further carriers. A bond is any contact within 0.45 Å of the covalent radii's sum that no third atom bridges at over 80°. Formation energies have the Fermi level at the method's own valence edge, and exchange atoms with hcp Hf and double hcp La. They leave out what the glass itself gained, where undoing the defect shows a gain. If the Hf held all the change, its formal valence would be the charge plus 3. An atom's spin or share is that in its Voronoi cell.", "charges_tried": ["+1", "0", "−1"], "site": "5 of 6", "place_angstrom": [8.47, 5.75, 6.68], "bonds_of_the_La_that_was_there_in_r2scan": "O at 2.33, O at 2.44, O at 2.49, O at 2.50, O at 2.52, O at 2.54 Å", "the_host_cells_atoms_by_number_of_bonds_in_r2scan": {"La": {"5": 8, "6": 17, "7": 15, "8": 2}, "O": {"3": 3, "4": 47, "5": 12, "6": 1}}, "structure_before_relaxing_made_from_the_r2scan_host": {"lattice_angstrom": [[12.421, 0.421, 0.186], [0.425, 12.312, 0.241], [0.185, 0.238, 12.143]], "positions_angstrom": {"La1": [4.16, 7.69, 5.84], "La2": [9.65, 11.9, 9.86], "La3": [10.95, 7.91, 4.19], "La4": [7.41, 8.99, 4.88], "La5": [1.46, 9.87, 4.12], "La6": [0.98, 8.54, 7.6], "La7": [1.62, 6.64, 2.17], "La8": [3.49, 9.17, 10.96], "La9": [10.35, 8.55, 9.67], "La10": [2.48, 11.75, 0.96], "La11": [3.89, 10.97, 7.68], "La12": [0.43, 1.17, 6.45], "La13": [2.88, 1.97, 9.9], "La14": [11.09, 0.85, 3.43], "La15": [5.96, 11.67, 10.76], "La16": [8.38, 11.49, 2.75], "La17": [4.83, 6.02, 12.04], "La18": [6.52, 2.39, 9.13], "La19": [6.88, 8.6, 8.55], "La20": [10.77, 6.17, 0.32], "La21": [4.8, 8.68, 2.32], "La22": [4.47, 5.54, 8.35], "La23": [11.04, 4.44, 4.1], "La24": [4.81, 12.5, 3.65], "La25": [1.34, 4.95, 6.2], "La26": [11.62, 10.38, 1.04], "La27": [1.58, 5.58, 10.2], "La28": [1.01, 11.6, 9.94], "La29": [7.2, 2.44, 3.92], "La30": [7.65, 8.65, 12.23], "La31": [7.83, 6.08, 2.73], "La32": [10.48, 10.85, 6.29], "La33": [9.29, 2.31, 6.63], "La34": [1.57, 3.12, 1.08], "La35": [8.09, 5.39, 10.48], "La36": [11.13, 4.41, 8.86], "La37": [4.08, 2.4, 6.28], "La38": [5.24, 2.47, 0.69], "La39": [7.07, 12.0, 6.69], "La40": [11.02, 2.14, 12.18], "La41": [4.62, 4.96, 3.65], "O42": [3.0, 7.71, 3.79], "O43": [6.21, 4.19, 10.94], "O44": [0.93, 1.55, 11.61], "O45": [8.65, 6.51, 12.48], "O46": [6.22, 6.57, 7.38], "O47": [10.91, 5.13, 6.61], "O48": [0.17, 11.58, 5.33], "O49": [8.94, 6.93, 8.77], "O50": [10.26, 6.12, 2.58], "O51": [5.58, 9.43, 6.55], "O52": [8.47, 3.92, 8.38], "O53": [4.4, 3.28, 8.46], "O54": [2.92, 3.92, 11.28], "O55": [3.86, 4.99, 5.91], "O56": [12.84, 6.0, 4.26], "O57": [6.54, 7.21, 10.6], "O58": [2.16, 9.82, 9.03], "O59": [6.74, 2.1, 6.32], "O60": [6.37, 0.97, 2.03], "O61": [1.81, 2.81, 5.64], "O62": [5.86, 7.16, 4.21], "O63": [1.36, 10.24, 11.85], "O64": [5.23, 9.75, 0.22], "O65": [5.13, 9.86, 9.39], "O66": [8.86, 0.67, 4.42], "O67": [4.46, 12.48, 5.9], "O68": [12.52, 8.84, 2.68], "O69": [11.47, 10.37, 8.65], "O70": [3.43, 11.86, 10.85], "O71": [0.65, 5.27, 0.39], "O72": [5.96, 6.87, 1.39], "O73": [3.56, 6.82, 10.21], "O74": [2.58, 9.47, 6.21], "O75": [9.76, 10.01, 4.17], "O76": [1.96, 0.55, 8.1], "O77": [4.83, 2.62, 4.08], "O78": [1.05, 4.01, 8.54], "O79": [11.15, 2.11, 8.19], "O80": [6.52, 4.14, 2.39], "O81": [6.75, 11.35, 4.43], "O82": [8.04, 13.15, 10.68], "O83": [10.39, 4.28, 11.19], "O84": [0.61, 11.32, 2.32], "O85": [4.95, 1.61, 10.93], "O86": [12.11, 9.07, 5.85], "O87": [11.63, 2.87, 2.13], "O88": [8.2, 9.97, 10.22], "O89": [8.64, 4.17, 4.69], "O90": [7.45, 9.22, 2.36], "O91": [10.29, 12.47, 1.75], "O92": [10.29, 8.6, -0.15], "O93": [3.28, 4.7, 1.86], "O94": [2.38, 6.64, 7.57], "O95": [11.16, 2.42, 5.19], "O96": [3.21, 1.4, 1.52], "O97": [11.44, 12.35, 11.29], "O98": [5.79, 12.6, 8.54], "O99": [9.22, 12.53, 7.67], "O100": [3.27, 7.61, 0.82], "O101": [3.46, 10.71, 2.91], "O102": [8.82, 7.14, 4.86], "O103": [11.84, 6.82, 9.96], "O104": [8.43, 9.8, 6.94], "Hf105": [8.47, 5.75, 6.68]}}, "gap_in_hse06_ev": 4.7, "gap_in_r2scan_ev": 3.69, "levels": [{"charges": "+1/0", "above_valence_edge_in_hse06_ev": 3.9, "below_conduction_edge_in_hse06_ev": 0.79, "above_valence_edge_in_r2scan_ev": 3.16, "notes_on_hse06": ["Here a carrier lies mainly on the film's atoms beyond the defect's first neighbours at charge 0, in a trap that the film has anyway or that the defect made."]}, {"charges": "0/−1", "above_valence_edge_in_hse06_ev": 4.17, "below_conduction_edge_in_hse06_ev": 0.52, "above_valence_edge_in_r2scan_ev": 3.36, "notes_on_hse06": ["Here a carrier lies mainly on the film's atoms beyond the defect's first neighbours at charge 0 and −1, in a trap that the film has anyway or that the defect made."]}], "gained_by_the_glass_itself_in_hse06_ev": 0.14, "gained_by_the_glass_itself_in_r2scan_ev": 0.01, "states_in_hse06": [{"charge": "+1", "unpaired_electrons": 0, "lowest_of_the_charges_tried_at_fermi_levels": "below 3.90 eV", "formation_energy_in_r2scan_ev": -2.47, "correction_included_in_hse06_ev": 0.08, "bonds_of_the_added_Hf": "O at 2.07, O at 2.09, O at 2.11, O at 2.17, O at 2.19, O at 2.20 Å", "unpaired_electrons_tried_in_either_method": [0], "starts": {"HSE06": 1, "r²SCAN": 8}, "largest_force_ev_per_angstrom": 0.019, "relaxed_positions_of_atoms_that_moved_over_0.15_angstrom": {"La1": [3.98, 7.75, 5.7], "La2": [9.62, 11.64, 10.0], "La9": [10.38, 8.34, 9.86], "La17": [4.99, 6.02, 11.97], "La20": [10.73, 5.4, 0.65], "La22": [4.6, 5.57, 8.16], "La23": [10.9, 4.6, 4.3], "La29": [7.16, 2.45, 4.07], "La30": [7.79, 8.73, 12.22], "La31": [7.6, 6.14, 3.09], "La35": [8.16, 5.42, 10.29], "La37": [4.09, 2.28, 6.41], "La39": [7.08, 12.0, 6.85], "La41": [4.46, 4.76, 3.69], "O42": [2.88, 7.8, 3.69], "O43": [6.39, 4.13, 11.1], "O45": [9.39, 6.92, 11.6], "O46": [6.62, 6.31, 7.31], "O47": [10.68, 5.26, 6.61], "O48": [0.04, 11.65, 5.31], "O49": [9.08, 6.84, 8.5], "O50": [9.92, 6.11, 2.68], "O51": [5.49, 9.28, 6.54], "O52": [8.5, 4.08, 8.19], "O62": [5.74, 7.2, 4.13], "O66": [8.9, 0.81, 4.35], "O69": [11.32, 10.2, 8.63], "O72": [6.27, 6.86, 1.26], "O73": [3.69, 6.71, 10.12], "O75": [9.65, 9.97, 4.28], "O77": [4.8, 2.53, 4.19], "O79": [11.2, 2.33, 8.08], "O80": [6.47, 4.17, 2.59], "O81": [6.8, 11.41, 4.58], "O83": [10.34, 4.12, 11.07], "O87": [11.43, 3.21, 1.92], "O88": [7.89, 9.97, 10.14], "O89": [8.46, 4.32, 5.1], "O92": [9.95, 9.52, -0.33], "O94": [2.49, 6.7, 7.43], "O98": [5.62, 12.73, 8.55], "O100": [3.35, 7.49, 0.76], "O102": [8.74, 7.11, 5.23], "O103": [12.24, 7.18, 9.48], "O104": [8.29, 9.89, 6.97]}}, {"charge": "0", "unpaired_electrons": 1, "carriers": "some trapped elsewhere in the film", "lowest_of_the_charges_tried_at_fermi_levels": "above 3.90 eV and below 4.17 eV", "formation_energy_in_r2scan_ev": 0.69, "bonds_of_the_added_Hf": "O at 2.07, O at 2.11, O at 2.11, O at 2.18, O at 2.20, O at 2.22 Å", "atoms_with_most_spin": [{"atom": "La27", "spin": 0.2, "from_the_added_atom_angstrom": 6.5, "bonds": "O at 2.33, O at 2.34, O at 2.38, O at 2.42, O at 2.45 Å"}, {"atom": "La9", "spin": 0.16, "from_the_added_atom_angstrom": 4.4, "bonds": "O at 2.29, O at 2.37, O at 2.40, O at 2.42, O at 2.53 Å"}, {"atom": "La6", "spin": 0.14, "from_the_added_atom_angstrom": 5.8, "bonds": "O at 2.26, O at 2.35, O at 2.35, O at 2.36, O at 2.46 Å"}], "other_minima": [{"uncorrected_energy_over_this_in_hse06_ev": 0.08, "unpaired_electrons": 1}], "unpaired_electrons_tried_in_either_method": [1], "starts": {"HSE06": 2, "r²SCAN": 13}, "largest_force_ev_per_angstrom": 0.025, "relaxed_positions_of_atoms_that_moved_over_0.15_angstrom": {"La1": [3.94, 7.78, 5.67], "La2": [9.62, 11.51, 9.96], "La6": [0.93, 8.67, 7.54], "La8": [3.29, 9.08, 10.82], "La9": [10.58, 8.14, 9.95], "La10": [2.68, 11.65, 0.93], "La13": [3.01, 2.06, 9.92], "La17": [4.95, 6.01, 11.9], "La20": [10.74, 5.31, 0.5], "La21": [4.76, 8.65, 2.16], "La22": [4.6, 5.59, 8.13], "La23": [10.9, 4.54, 4.24], "La28": [1.14, 11.89, 9.95], "La29": [7.19, 2.46, 4.09], "La30": [7.88, 8.64, 12.19], "La31": [7.61, 6.15, 3.0], "La35": [8.14, 5.39, 10.25], "La37": [4.02, 2.3, 6.41], "La40": [10.97, 1.97, 12.13], "La41": [4.48, 4.78, 3.72], "O42": [2.89, 7.81, 3.63], "O43": [6.4, 4.14, 11.09], "O45": [9.26, 6.87, 11.7], "O46": [6.72, 6.21, 7.41], "O47": [10.79, 5.21, 6.66], "O49": [9.17, 6.84, 8.51], "O50": [9.93, 6.06, 2.61], "O51": [5.49, 9.2, 6.59], "O52": [8.64, 4.02, 8.2], "O53": [4.53, 3.38, 8.5], "O56": [12.7, 6.05, 4.26], "O58": [2.06, 10.07, 8.91], "O59": [6.83, 2.03, 6.43], "O63": [1.46, 10.38, 11.81], "O64": [4.61, 10.01, 0.26], "O69": [11.21, 9.99, 8.53], "O70": [3.4, 12.07, 10.72], "O71": [0.6, 5.13, 0.46], "O72": [6.19, 6.88, 1.24], "O73": [3.69, 6.69, 10.04], "O74": [2.54, 9.61, 6.11], "O75": [9.59, 9.89, 4.26], "O76": [2.12, 0.78, 7.96], "O77": [4.84, 2.55, 4.22], "O78": [1.1, 4.2, 8.48], "O79": [11.34, 2.1, 8.11], "O80": [6.51, 4.19, 2.6], "O82": [8.04, 12.98, 10.6], "O83": [10.1, 3.9, 11.14], "O84": [0.69, 11.45, 2.29], "O87": [11.43, 3.08, 1.98], "O88": [7.79, 9.97, 10.22], "O89": [8.56, 4.26, 5.12], "O90": [7.32, 9.33, 2.28], "O92": [9.99, 9.4, -0.41], "O93": [3.11, 4.66, 2.0], "O94": [2.38, 6.82, 7.31], "O100": [3.29, 7.44, 0.68], "O102": [8.78, 7.06, 5.22], "O103": [11.69, 6.18, 10.34], "O104": [8.24, 9.87, 6.96], "Hf105": [8.68, 5.72, 6.79]}}, {"charge": "−1", "unpaired_electrons": 2, "carriers": "some trapped elsewhere in the film", "lowest_of_the_charges_tried_at_fermi_levels": "above 4.17 eV", "formation_energy_in_r2scan_ev": 4.05, "correction_included_in_hse06_ev": 0.05, "bonds_of_the_added_Hf": "O at 2.06, O at 2.12, O at 2.12, O at 2.17, O at 2.18, O at 2.22 Å", "atoms_with_most_spin": [{"atom": "La27", "spin": 0.2, "from_the_added_atom_angstrom": 6.5, "bonds": "O at 2.33, O at 2.34, O at 2.39, O at 2.41, O at 2.44 Å"}, {"atom": "La9", "spin": 0.16, "from_the_added_atom_angstrom": 4.4, "bonds": "O at 2.28, O at 2.37, O at 2.39, O at 2.41, O at 2.53 Å"}, {"atom": "La29", "spin": 0.15, "from_the_added_atom_angstrom": 4.5, "bonds": "O at 2.39, O at 2.40, O at 2.47, O at 2.48, O at 2.48, O at 2.54 Å"}, {"atom": "La6", "spin": 0.14, "from_the_added_atom_angstrom": 5.8, "bonds": "O at 2.27, O at 2.35, O at 2.35, O at 2.35, O at 2.46 Å"}], "other_minima": [{"uncorrected_energy_over_this_in_hse06_ev": 0.06, "unpaired_electrons": 0}], "unpaired_electrons_tried_in_either_method": [0, 2], "starts": {"HSE06": 4, "r²SCAN": 19}, "largest_force_ev_per_angstrom": 0.022, "relaxed_positions_of_atoms_that_moved_over_0.15_angstrom": {"La1": [3.92, 7.77, 5.66], "La2": [9.63, 11.53, 9.98], "La6": [0.92, 8.71, 7.53], "La8": [3.29, 9.11, 10.82], "La9": [10.59, 8.14, 9.94], "La10": [2.69, 11.67, 0.93], "La12": [0.52, 1.16, 6.31], "La13": [3.03, 2.1, 9.93], "La17": [4.95, 6.01, 11.88], "La18": [6.63, 2.29, 9.17], "La20": [10.73, 5.31, 0.51], "La21": [4.76, 8.66, 2.15], "La22": [4.61, 5.59, 8.13], "La23": [10.88, 4.52, 4.18], "La26": [11.69, 10.45, 0.92], "La28": [1.14, 11.95, 9.96], "La30": [7.89, 8.65, 12.19], "La31": [7.62, 6.1, 2.95], "La35": [8.16, 5.39, 10.25], "La37": [4.03, 2.29, 6.42], "La38": [5.41, 2.4, 0.7], "La40": [10.97, 1.99, 12.2], "La41": [4.44, 4.77, 3.74], "O42": [2.88, 7.84, 3.62], "O43": [6.41, 4.15, 11.06], "O44": [0.92, 1.62, 11.45], "O45": [9.27, 6.87, 11.69], "O46": [6.74, 6.19, 7.43], "O49": [9.17, 6.86, 8.51], "O50": [9.98, 6.18, 2.6], "O51": [5.48, 9.15, 6.6], "O52": [8.67, 4.01, 8.22], "O53": [4.57, 3.37, 8.49], "O54": [3.05, 4.0, 11.35], "O56": [12.68, 6.06, 4.26], "O58": [2.06, 10.12, 8.9], "O59": [6.86, 2.04, 6.44], "O60": [6.43, 0.97, 2.19], "O63": [1.47, 10.41, 11.8], "O64": [4.61, 10.02, 0.25], "O69": [11.19, 10.01, 8.53], "O70": [3.42, 12.1, 10.71], "O72": [6.21, 6.89, 1.21], "O73": [3.7, 6.73, 10.02], "O74": [2.55, 9.63, 6.1], "O75": [9.56, 9.87, 4.27], "O76": [2.15, 0.81, 7.94], "O77": [4.86, 2.54, 4.25], "O78": [1.13, 4.19, 8.49], "O79": [11.39, 2.07, 8.1], "O80": [6.39, 4.2, 2.6], "O82": [8.05, 12.99, 10.64], "O83": [10.19, 3.88, 11.1], "O84": [0.71, 11.48, 2.28], "O87": [11.7, 3.05, 2.01], "O88": [7.79, 9.98, 10.22], "O89": [8.56, 4.26, 5.17], "O90": [7.31, 9.34, 2.24], "O91": [10.34, 12.29, 1.78], "O92": [10.0, 9.41, -0.42], "O93": [3.04, 4.7, 2.05], "O94": [2.33, 6.84, 7.3], "O96": [3.36, 1.38, 1.5], "O100": [3.29, 7.45, 0.67], "O102": [8.79, 7.04, 5.22], "O103": [11.7, 6.19, 10.32], "O104": [8.22, 9.87, 6.95], "Hf105": [8.7, 5.7, 6.79]}}]}